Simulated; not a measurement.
{"material": "amorphous La₂Si₂O₇ on 4H-SiC", "family": "amorphous insulators on GaN and silicon carbide", "design": {"channel": "4H-SiC", "host": "La", "guest": "Si", "share": 0.5, "nitrogen": 0}, "what": "one periodic stack of amorphous La₂Si₂O₇ and 4H-SiC(0001), with two interfaces", "formula": "La18C120H24O75Si138", "method": "Quenched from the melt with the learned potential PET-MAD, and partly relaxed in r²SCAN with the channel's inner planes held. The barriers use this stack's line-up, HSE06 edges for the channel, and dielectric-dependent PBE0 edges for the vibrating glass. The channel is two mirrored halves, whose backs are capped with hydrogen and face each other across a gap.", "check_against_measurements": {"summary": "Barriers for holes were compared with 18 photoemission values from three groups, mostly of simple oxides on GaN. A change of insulator within one group's values was 0.63 eV off, against 1.03 eV for predicting no change, but among the metal oxides alone it was hardly better than predicting no change. Barriers for electrons failed the same check (1.6 eV off, no better than no change), and oxynitrides, the interface's own dipole and the other properties are unchecked.", "properties": {"barrier for holes": {"bar": "missed, with an error in a change of 0.63 eV, where 0.5 was allowed and predicting no change gives 1.03", "least_change_taken_as_resolved": "0.65 eV"}}, "failed": {"barrier for electrons": "an error in a change of 1.63 eV, against a bar of 0.50 and 1.60 for predicting no change"}}, "known_limit": "Against 12 measured cases on GaN and SiC, ten of this method's conduction edges were within about 0.8 eV, as often high as low. MgO's was about 3 eV too low, and that of an oxide of Al and Ti 1.5 eV too high. So a change in the barrier for electrons between insulators was no better than predicting none.", "caveats": ["By our own rule, a cell is partly crystallised if its cations' strongest Bragg peak is over half a perfect crystal's. Glassy ones have 0.15 to 0.4 of it, and some lie between.", "The hybrid's gaps of these glasses can miss those of real films by about 2 eV either way. Silica's is 9.9 eV against a measured 8.9 (Afanas'ev and Stesmans, 2000), and MgO's barriers on GaN are 2.3 eV for holes and 0.1 for electrons, against a measured 1.2 and 2.8 (Supardan and colleagues, 2019)."], "against_photoemission": "This very pair wasn't compared. In the check's SiO₂ on 4H-SiC, the insulator's conduction edge over the channel's valence edge is 0.13 eV above one group's measured value, and the barrier for holes is 0.88 eV above one group's measured value. This design may miss by another amount.", "quench_ps": 13.8, "partly_crystallised": false, "strongest_bragg_peak_of_the_cations": 0.205, "barriers_ev": {"electrons": 1.68, "holes": 1.936}, "r2scan_gap_at_one_k_point_ev": 2.706, "largest_force_left_ev_angstrom": 0.039, "structure_from_learned_potential": {"lattice_angstrom": [[9.228, 5.328, 0.0], [-9.228, 5.328, 0.0], [0.0, 0.0, 46.077]], "sites_fractional": [["Si", 0.0025, 0.503, 0.5958], ["Si", 0.1699, 0.8399, 0.5983], ["Si", 0.9996, 0.001, 0.5954], ["Si", 0.1678, 0.3332, 0.5923], ["Si", 0.3349, 0.6669, 0.5942], ["Si", 0.3369, 0.1716, 0.5974], ["Si", 0.5017, 0.502, 0.5902], ["Si", 0.6688, 0.8343, 0.5964], ["Si", 0.5061, 0.0079, 0.5962], ["Si", 0.6684, 0.3327, 0.5925], ["Si", 0.8294, 0.6621, 0.5953], ["Si", 0.831, 0.171, 0.5938], ["C", 0.1688, 0.671, 0.583], ["C", 0.3363, 0.0037, 0.5832], ["C", 0.1681, 0.1663, 0.5816], ["C", 0.3327, 0.5014, 0.5791], ["C", 0.5012, 0.8362, 0.5828], ["C", 0.5015, 0.3341, 0.5804], ["C", 0.669, 0.6699, 0.5804], ["C", 0.8335, 0.0028, 0.5819], ["C", 0.6666, 0.167, 0.5795], ["C", 0.8362, 0.5006, 0.581], ["C", 0.9997, 0.8325, 0.5828], ["C", 0.0013, 0.3359, 0.5814], ["Si", 0.1669, 0.668, 0.5408], ["Si", 0.3336, 0.0005, 0.5412], ["Si", 0.167, 0.166, 0.5403], ["Si", 0.3328, 0.5004, 0.5389], ["Si", 0.5002, 0.8342, 0.5407], ["Si", 0.4997, 0.3324, 0.5397], ["Si", 0.6678, 0.668, 0.5397], ["Si", 0.8332, 0.0002, 0.5405], ["Si", 0.6661, 0.166, 0.5393], ["Si", 0.8343, 0.5004, 0.54], ["Si", 0.0002, 0.8331, 0.541], ["Si", 0.9999, 0.3339, 0.54], ["C", 0.1667, 0.5, 0.5266], ["C", 0.3333, 0.8333, 0.5266], ["C", 0.1667, 1.0, 0.5266], ["C", 0.3333, 0.3333, 0.5266], ["C", 0.5, 0.6667, 0.5266], ["C", 0.5, 0.1667, 0.5266], ["C", 0.6667, 0.5, 0.5266], ["C", 0.8333, 0.8333, 0.5266], ["C", 0.6667, 1.0, 0.5266], ["C", 0.8333, 0.3333, 0.5266], ["C", 0.0, 0.6667, 0.5266], ["C", 0.0, 0.1667, 0.5266], ["Si", 0.1667, 0.5, 0.4855], ["Si", 0.3333, 0.8333, 0.4855], ["Si", 0.1667, 1.0, 0.4855], ["Si", 0.3333, 0.3333, 0.4855], ["Si", 0.5, 0.6667, 0.4855], ["Si", 0.5, 0.1667, 0.4855], ["Si", 0.6667, 0.5, 0.4855], ["Si", 0.8333, 0.8333, 0.4855], ["Si", 0.6667, 1.0, 0.4855], ["Si", 0.8333, 0.3333, 0.4855], ["Si", 0.0, 0.6667, 0.4855], ["Si", 0.0, 0.1667, 0.4855], ["C", 0.1667, 0.6667, 0.4718], ["C", 0.3333, 0.0, 0.4718], ["C", 0.1667, 0.1667, 0.4718], ["C", 0.3333, 0.5, 0.4718], ["C", 0.5, 0.8333, 0.4718], ["C", 0.5, 0.3333, 0.4718], ["C", 0.6667, 0.6667, 0.4718], ["C", 0.8333, 0.0, 0.4718], ["C", 0.6667, 0.1667, 0.4718], ["C", 0.8333, 0.5, 0.4718], ["C", 0.0, 0.8333, 0.4718], ["C", 0.0, 0.3333, 0.4718], ["Si", 0.1667, 0.6667, 0.4308], ["Si", 0.3333, 0.0, 0.4308], ["Si", 0.1667, 0.1667, 0.4308], ["Si", 0.3333, 0.5, 0.4308], ["Si", 0.5, 0.8333, 0.4308], ["Si", 0.5, 0.3333, 0.4308], ["Si", 0.6667, 0.6667, 0.4308], ["Si", 0.8333, 0.0, 0.4308], ["Si", 0.6667, 0.1667, 0.4308], ["Si", 0.8333, 0.5, 0.4308], ["Si", 0.0, 0.8333, 0.4308], ["Si", 0.0, 0.3333, 0.4308], ["C", 1.0, 0.5, 0.4173], ["C", 0.1667, 0.8333, 0.4173], ["C", 0.0, 0.0, 0.4173], ["C", 0.1667, 0.3333, 0.4173], ["C", 0.3333, 0.6667, 0.4173], ["C", 0.3333, 0.1667, 0.4173], ["C", 0.5, 0.5, 0.4173], ["C", 0.6667, 0.8333, 0.4173], ["C", 0.5, 1.0, 0.4173], ["C", 0.6667, 0.3333, 0.4173], ["C", 0.8333, 0.6667, 0.4173], ["C", 0.8333, 0.1667, 0.4173], ["Si", 1.0, 0.5, 0.3762], ["Si", 0.1667, 0.8333, 0.3762], ["Si", 0.0, 0.0, 0.3762], ["Si", 0.1667, 0.3333, 0.3762], ["Si", 0.3333, 0.6667, 0.3762], ["Si", 0.3333, 0.1667, 0.3762], ["Si", 0.5, 0.5, 0.3762], ["Si", 0.6667, 0.8333, 0.3762], ["Si", 0.5, 1.0, 0.3762], ["Si", 0.6667, 0.3333, 0.3762], ["Si", 0.8333, 0.6667, 0.3762], ["Si", 0.8333, 0.1667, 0.3762], ["C", 0.1667, 0.6667, 0.3625], ["C", 0.3333, 0.0, 0.3625], ["C", 0.1667, 0.1667, 0.3625], ["C", 0.3333, 0.5, 0.3625], ["C", 0.5, 0.8333, 0.3625], ["C", 0.5, 0.3333, 0.3625], ["C", 0.6667, 0.6667, 0.3625], ["C", 0.8333, 0.0, 0.3625], ["C", 0.6667, 0.1667, 0.3625], ["C", 0.8333, 0.5, 0.3625], ["C", 0.0, 0.8333, 0.3625], ["C", 0.0, 0.3333, 0.3625], ["H", 0.1667, 0.6667, 0.3393], ["H", 0.3333, 0.0, 0.3393], ["H", 0.1667, 0.1667, 0.3393], ["H", 0.3333, 0.5, 0.3393], ["H", 0.5, 0.8333, 0.3393], ["H", 0.5, 0.3333, 0.3393], ["H", 0.6667, 0.6667, 0.3393], ["H", 0.8333, 0.0, 0.3393], ["H", 0.6667, 0.1667, 0.3393], ["H", 0.8333, 0.5, 0.3393], ["H", 0.0, 0.8333, 0.3393], ["H", 0.0, 0.3333, 0.3393], ["Si", 0.9971, 0.5096, 0.9975], ["Si", 0.1691, 0.8378, 0.0019], ["Si", 0.9966, 1.0, 1.0], ["Si", 0.1755, 0.3363, 0.0004], ["Si", 0.3332, 0.66, 0.999], ["Si", 0.3363, 0.1688, 0.0021], ["Si", 0.5052, 0.4982, 0.9999], ["Si", 0.6681, 0.8362, 0.0006], ["Si", 0.4981, 0.9991, 0.0014], ["Si", 0.6657, 0.3302, 0.9998], ["Si", 0.8322, 0.6674, 0.0001], ["Si", 0.8355, 0.1677, 0.0011], ["C", 0.1681, 0.6677, 0.0123], ["C", 0.3348, 0.002, 0.0156], ["C", 0.1658, 0.1653, 0.0132], ["C", 0.3382, 0.5009, 0.0144], ["C", 0.4977, 0.8307, 0.0126], ["C", 0.5017, 0.3324, 0.0147], ["C", 0.668, 0.6696, 0.0134], ["C", 0.8338, 0.0014, 0.0149], ["C", 0.6673, 0.1645, 0.0137], ["C", 0.8314, 0.5002, 0.0135], ["C", 0.9999, 0.8347, 0.0135], ["C", 0.0038, 0.3403, 0.011], ["Si", 0.1667, 0.6661, 0.0542], ["Si", 0.3338, 0.0006, 0.0557], ["Si", 0.1663, 0.1664, 0.0547], ["Si", 0.3344, 0.5004, 0.0549], ["Si", 0.4993, 0.8324, 0.0545], ["Si", 0.5004, 0.3333, 0.0551], ["Si", 0.6669, 0.6671, 0.0546], ["Si", 0.8333, 0.0, 0.0553], ["Si", 0.6666, 0.1662, 0.0548], ["Si", 0.833, 0.5, 0.0545], ["Si", 0.9996, 0.8336, 0.0547], ["Si", 0.0008, 0.3354, 0.0539], ["C", 0.1667, 0.5, 0.0682], ["C", 0.3333, 0.8333, 0.0682], ["C", 0.1667, 1.0, 0.0682], ["C", 0.3333, 0.3333, 0.0682], ["C", 0.5, 0.6667, 0.0682], ["C", 0.5, 0.1667, 0.0682], ["C", 0.6667, 0.5, 0.0682], ["C", 0.8333, 0.8333, 0.0682], ["C", 0.6667, 1.0, 0.0682], ["C", 0.8333, 0.3333, 0.0682], ["C", 0.0, 0.6667, 0.0682], ["C", 0.0, 0.1667, 0.0682], ["Si", 0.1667, 0.5, 0.1093], ["Si", 0.3333, 0.8333, 0.1093], ["Si", 0.1667, 1.0, 0.1093], ["Si", 0.3333, 0.3333, 0.1093], ["Si", 0.5, 0.6667, 0.1093], ["Si", 0.5, 0.1667, 0.1093], ["Si", 0.6667, 0.5, 0.1093], ["Si", 0.8333, 0.8333, 0.1093], ["Si", 0.6667, 1.0, 0.1093], ["Si", 0.8333, 0.3333, 0.1093], ["Si", 0.0, 0.6667, 0.1093], ["Si", 0.0, 0.1667, 0.1093], ["C", 0.1667, 0.6667, 0.123], ["C", 0.3333, 0.0, 0.123], ["C", 0.1667, 0.1667, 0.123], ["C", 0.3333, 0.5, 0.123], ["C", 0.5, 0.8333, 0.123], ["C", 0.5, 0.3333, 0.123], ["C", 0.6667, 0.6667, 0.123], ["C", 0.8333, 0.0, 0.123], ["C", 0.6667, 0.1667, 0.123], ["C", 0.8333, 0.5, 0.123], ["C", 0.0, 0.8333, 0.123], ["C", 0.0, 0.3333, 0.123], ["Si", 0.1667, 0.6667, 0.1639], ["Si", 0.3333, 0.0, 0.1639], ["Si", 0.1667, 0.1667, 0.1639], ["Si", 0.3333, 0.5, 0.1639], ["Si", 0.5, 0.8333, 0.1639], ["Si", 0.5, 0.3333, 0.1639], ["Si", 0.6667, 0.6667, 0.1639], ["Si", 0.8333, 0.0, 0.1639], ["Si", 0.6667, 0.1667, 0.1639], ["Si", 0.8333, 0.5, 0.1639], ["Si", 0.0, 0.8333, 0.1639], ["Si", 0.0, 0.3333, 0.1639], ["C", 1.0, 0.5, 0.1775], ["C", 0.1667, 0.8333, 0.1775], ["C", 0.0, 0.0, 0.1775], ["C", 0.1667, 0.3333, 0.1775], ["C", 0.3333, 0.6667, 0.1775], ["C", 0.3333, 0.1667, 0.1775], ["C", 0.5, 0.5, 0.1775], ["C", 0.6667, 0.8333, 0.1775], ["C", 0.5, 1.0, 0.1775], ["C", 0.6667, 0.3333, 0.1775], ["C", 0.8333, 0.6667, 0.1775], ["C", 0.8333, 0.1667, 0.1775], ["Si", 1.0, 0.5, 0.2186], ["Si", 0.1667, 0.8333, 0.2186], ["Si", 0.0, 0.0, 0.2186], ["Si", 0.1667, 0.3333, 0.2186], ["Si", 0.3333, 0.6667, 0.2186], ["Si", 0.3333, 0.1667, 0.2186], ["Si", 0.5, 0.5, 0.2186], ["Si", 0.6667, 0.8333, 0.2186], ["Si", 0.5, 1.0, 0.2186], ["Si", 0.6667, 0.3333, 0.2186], ["Si", 0.8333, 0.6667, 0.2186], ["Si", 0.8333, 0.1667, 0.2186], ["C", 0.1667, 0.6667, 0.2323], ["C", 0.3333, 0.0, 0.2323], ["C", 0.1667, 0.1667, 0.2323], ["C", 0.3333, 0.5, 0.2323], ["C", 0.5, 0.8333, 0.2323], ["C", 0.5, 0.3333, 0.2323], ["C", 0.6667, 0.6667, 0.2323], ["C", 0.8333, 0.0, 0.2323], ["C", 0.6667, 0.1667, 0.2323], ["C", 0.8333, 0.5, 0.2323], ["C", 0.0, 0.8333, 0.2323], ["C", 0.0, 0.3333, 0.2323], ["H", 0.1667, 0.6667, 0.2555], ["H", 0.3333, 0.0, 0.2555], ["H", 0.1667, 0.1667, 0.2555], ["H", 0.3333, 0.5, 0.2555], ["H", 0.5, 0.8333, 0.2555], ["H", 0.5, 0.3333, 0.2555], ["H", 0.6667, 0.6667, 0.2555], ["H", 0.8333, 0.0, 0.2555], ["H", 0.6667, 0.1667, 0.2555], ["H", 0.8333, 0.5, 0.2555], ["H", 0.0, 0.8333, 0.2555], ["H", 0.0, 0.3333, 0.2555], ["O", 0.1366, 0.5921, 0.7359], ["O", 0.3427, 0.0122, 0.9191], ["La", 0.0988, 0.4303, 0.7788], ["La", 0.3129, 0.0437, 0.6745], ["O", 0.0647, 0.825, 0.8267], ["La", 0.5047, 0.895, 0.9155], ["O", 0.212, 0.3463, 0.9658], ["Si", 0.9868, 0.4724, 0.6659], ["O", 0.1312, 0.3074, 0.7428], ["O", 0.1369, 0.1047, 0.8829], ["O", 0.6967, 0.938, 0.7947], ["Si", 0.1557, 0.7012, 0.7092], ["O", 0.4566, 0.5174, 0.7585], ["O", 0.3794, 0.4776, 0.6727], ["O", 0.7526, 0.6456, 0.6935], ["O", 0.8379, 0.1519, 0.9652], ["O", 0.186, 0.3495, 0.6286], ["O", 0.5571, 0.2071, 0.6737], ["O", 0.469, 0.9915, 0.9655], ["Si", 0.1186, 0.7081, 0.8168], ["O", 0.8302, 0.9166, 0.6912], ["O", 0.5224, 0.4874, 0.8733], ["O", 0.9868, 0.5386, 0.9619], ["O", 0.4948, 0.3431, 0.7193], ["O", 0.1288, 0.4369, 0.9243], ["La", 0.9593, 0.8059, 0.6635], ["O", 0.6378, 0.1796, 0.9046], ["La", 0.3218, 0.9709, 0.7612], ["La", 0.7002, 0.9025, 0.847], ["Si", 0.5688, 0.5234, 0.8388], ["O", 0.9704, 0.9995, 0.9643], ["O", 0.0263, 0.4515, 0.8751], ["O", 0.8078, 0.6388, 0.6305], ["La", 0.0105, 0.0573, 0.7362], ["O", 0.815, 0.3627, 0.6718], ["O", 0.8694, 0.2367, 0.7941], ["O", 0.7301, 0.5739, 0.828], ["Si", 0.336, 0.4886, 0.6404], ["Si", 0.3161, 0.264, 0.8049], ["O", 0.2408, 0.7749, 0.7921], ["O", 0.3047, 0.7336, 0.6931], ["O", 0.0104, 0.5082, 0.6314], ["Si", 0.1845, 0.5945, 0.8752], ["O", 0.653, 0.4489, 0.7677], ["La", 0.0749, 0.2362, 0.8589], ["La", 0.549, 0.3597, 0.9284], ["O", 0.1265, 0.0839, 0.6905], ["O", 0.5461, 0.656, 0.828], ["La", 0.5391, 0.8496, 0.6687], ["Si", 0.0736, 0.9713, 0.8124], ["La", 0.887, 0.3216, 0.919], ["Si", 0.8294, 0.0027, 0.9504], ["Si", 0.4954, 0.3887, 0.7523], ["O", 0.3394, 0.6394, 0.6306], ["Si", 0.7405, 0.0893, 0.7776], ["Si", 0.6831, 0.1975, 0.6509], ["La", 0.67, 0.2084, 0.7197], ["O", 0.0717, 0.9619, 0.7775], ["Si", 0.7307, 0.7683, 0.71], ["O", 0.5356, 0.0335, 0.6322], ["La", 0.6002, 0.4436, 0.6656], ["O", 0.3306, 0.6348, 0.9629], ["O", 0.6816, 0.8638, 0.9648], ["O", 0.8, 0.0947, 0.7447], ["O", 0.3452, 0.1845, 0.6323], ["O", 0.8131, 0.1592, 0.8648], ["O", 0.3424, 0.1542, 0.966], ["O", 0.0802, 0.4054, 0.6792], ["O", 0.2023, 0.3195, 0.809], ["O", 0.8381, 0.6721, 0.9648], ["O", 0.0164, 0.7535, 0.919], ["La", 0.304, 0.5151, 0.7162], ["O", 0.6635, 0.3152, 0.9652], ["O", 0.8056, 0.8028, 0.7418], ["O", 0.4469, 0.0307, 0.7204], ["O", 0.3689, 0.2443, 0.772], ["O", 0.821, 0.1912, 0.6292], ["O", 0.9572, 0.9981, 0.8295], ["O", 0.7118, 0.0949, 0.6767], ["O", 0.2683, 0.7199, 0.8994], ["O", 0.9897, 0.5505, 0.8066], ["O", 0.5563, 0.7402, 0.8882], ["O", 0.2924, 0.5231, 0.8683], ["O", 0.9961, 0.0034, 0.6308], ["O", 0.1511, 0.8469, 0.7173], ["La", 0.9743, 0.1535, 0.665], ["Si", 0.6542, 0.1506, 0.8702], ["O", 0.6689, 0.8299, 0.6314], ["O", 0.0241, 0.6201, 0.6843], ["O", 0.5414, 0.9766, 0.8657], ["O", 0.2432, 0.1022, 0.8198], ["O", 0.6682, 0.3186, 0.6277], ["Si", 0.3269, 0.0034, 0.9532], ["La", 0.7356, 0.3653, 0.8086], ["La", 0.6764, 0.692, 0.782], ["O", 0.4659, 0.3709, 0.8216], ["O", 0.5168, 0.4867, 0.9656], ["O", 0.3942, 0.5003, 0.9195], ["O", 0.4823, 0.4986, 0.6257], ["O", 0.6047, 0.1227, 0.7751], ["La", 0.1534, 0.9033, 0.8841], ["O", 0.8012, 0.017, 0.9174], ["O", 0.1855, 0.8633, 0.9666], ["O", 0.1866, 0.6969, 0.8479], ["Si", 0.2679, 0.4827, 0.9431], ["Si", 0.9174, 0.6238, 0.9404], ["Si", 0.4405, 0.5714, 0.8869], ["O", 0.6294, 0.2567, 0.85], ["O", 0.1722, 0.8515, 0.6338], ["O", 0.8001, 0.4918, 0.9203], ["O", 0.5639, 0.7286, 0.7104]]}, "structure_after_r2scan": {"lattice_angstrom": [[9.228, 5.328, 0.0], [-9.228, 5.328, 0.0], [0.0, 0.0, 46.077]], "sites_fractional": [["Si", 0.0001, 0.5006, 0.5955], ["Si", 0.1673, 0.8375, 0.5981], ["Si", 0.9974, 0.9988, 0.5954], ["Si", 0.1655, 0.3309, 0.592], ["Si", 0.3329, 0.6646, 0.5941], ["Si", 0.3349, 0.1697, 0.5971], ["Si", 0.5, 0.5001, 0.5901], ["Si", 0.6663, 0.8324, 0.5964], ["Si", 0.5036, 0.0048, 0.5958], ["Si", 0.6664, 0.3305, 0.5923], ["Si", 0.8268, 0.6596, 0.5952], ["Si", 0.8291, 0.1688, 0.5935], ["C", 0.167, 0.6689, 0.5829], ["C", 0.3343, 0.0016, 0.583], ["C", 0.1661, 0.1644, 0.5814], ["C", 0.3311, 0.4994, 0.579], ["C", 0.499, 0.8339, 0.5825], ["C", 0.5001, 0.3327, 0.5802], ["C", 0.6669, 0.6681, 0.5804], ["C", 0.8317, 0.001, 0.5818], ["C", 0.6648, 0.165, 0.5793], ["C", 0.8342, 0.4985, 0.5809], ["C", 0.9975, 0.8306, 0.5827], ["C", 0.9995, 0.3341, 0.5812], ["Si", 0.1667, 0.6677, 0.5409], ["Si", 0.3333, 0.0002, 0.5413], ["Si", 0.1666, 0.1655, 0.5403], ["Si", 0.3326, 0.5001, 0.5389], ["Si", 0.4997, 0.8337, 0.5408], ["Si", 0.4996, 0.3322, 0.5397], ["Si", 0.6676, 0.6678, 0.5398], ["Si", 0.8328, 0.9999, 0.5406], ["Si", 0.6658, 0.1657, 0.5393], ["Si", 0.8339, 0.5001, 0.5401], ["Si", 0.9997, 0.8327, 0.5411], ["Si", 0.9996, 0.3334, 0.54], ["C", 0.1667, 0.5, 0.5266], ["C", 0.3333, 0.8333, 0.5266], ["C", 0.1667, 1.0, 0.5266], ["C", 0.3333, 0.3333, 0.5266], ["C", 0.5, 0.6667, 0.5266], ["C", 0.5, 0.1667, 0.5266], ["C", 0.6667, 0.5, 0.5266], ["C", 0.8333, 0.8333, 0.5266], ["C", 0.6667, 1.0, 0.5266], ["C", 0.8333, 0.3333, 0.5266], ["C", 0.0, 0.6667, 0.5266], ["C", 0.0, 0.1667, 0.5266], ["Si", 0.1667, 0.5, 0.4855], ["Si", 0.3333, 0.8333, 0.4855], ["Si", 0.1667, 1.0, 0.4855], ["Si", 0.3333, 0.3333, 0.4855], ["Si", 0.5, 0.6667, 0.4855], ["Si", 0.5, 0.1667, 0.4855], ["Si", 0.6667, 0.5, 0.4855], ["Si", 0.8333, 0.8333, 0.4855], ["Si", 0.6667, 1.0, 0.4855], ["Si", 0.8333, 0.3333, 0.4855], ["Si", 0.0, 0.6667, 0.4855], ["Si", 0.0, 0.1667, 0.4855], ["C", 0.1667, 0.6667, 0.4718], ["C", 0.3333, 0.0, 0.4718], ["C", 0.1667, 0.1667, 0.4718], ["C", 0.3333, 0.5, 0.4718], ["C", 0.5, 0.8333, 0.4718], ["C", 0.5, 0.3333, 0.4718], ["C", 0.6667, 0.6667, 0.4718], ["C", 0.8333, 0.0, 0.4718], ["C", 0.6667, 0.1667, 0.4718], ["C", 0.8333, 0.5, 0.4718], ["C", 0.0, 0.8333, 0.4718], ["C", 0.0, 0.3333, 0.4718], ["Si", 0.1667, 0.6667, 0.4308], ["Si", 0.3333, 0.0, 0.4308], ["Si", 0.1667, 0.1667, 0.4308], ["Si", 0.3333, 0.5, 0.4308], ["Si", 0.5, 0.8333, 0.4308], ["Si", 0.5, 0.3333, 0.4308], ["Si", 0.6667, 0.6667, 0.4308], ["Si", 0.8333, 0.0, 0.4308], ["Si", 0.6667, 0.1667, 0.4308], ["Si", 0.8333, 0.5, 0.4308], ["Si", 0.0, 0.8333, 0.4308], ["Si", 0.0, 0.3333, 0.4308], ["C", 1.0, 0.5, 0.4173], ["C", 0.1667, 0.8333, 0.4173], ["C", 0.0, 0.0, 0.4173], ["C", 0.1667, 0.3333, 0.4173], ["C", 0.3333, 0.6667, 0.4173], ["C", 0.3333, 0.1667, 0.4173], ["C", 0.5, 0.5, 0.4173], ["C", 0.6667, 0.8333, 0.4173], ["C", 0.5, 1.0, 0.4173], ["C", 0.6667, 0.3333, 0.4173], ["C", 0.8333, 0.6667, 0.4173], ["C", 0.8333, 0.1667, 0.4173], ["Si", 1.0, 0.5, 0.3762], ["Si", 0.1667, 0.8333, 0.3762], ["Si", 0.0, 0.0, 0.3762], ["Si", 0.1667, 0.3333, 0.3762], ["Si", 0.3333, 0.6667, 0.3762], ["Si", 0.3333, 0.1667, 0.3762], ["Si", 0.5, 0.5, 0.3762], ["Si", 0.6667, 0.8333, 0.3762], ["Si", 0.5, 1.0, 0.3762], ["Si", 0.6667, 0.3333, 0.3762], ["Si", 0.8333, 0.6667, 0.3762], ["Si", 0.8333, 0.1667, 0.3762], ["C", 0.1667, 0.6667, 0.3625], ["C", 0.3333, 0.0, 0.3625], ["C", 0.1667, 0.1667, 0.3625], ["C", 0.3333, 0.5, 0.3625], ["C", 0.5, 0.8333, 0.3625], ["C", 0.5, 0.3333, 0.3625], ["C", 0.6667, 0.6667, 0.3625], ["C", 0.8333, 0.0, 0.3625], ["C", 0.6667, 0.1667, 0.3625], ["C", 0.8333, 0.5, 0.3625], ["C", 0.0, 0.8333, 0.3625], ["C", 0.0, 0.3333, 0.3625], ["H", 0.1667, 0.6667, 0.3393], ["H", 0.3333, 0.0, 0.3393], ["H", 0.1667, 0.1667, 0.3393], ["H", 0.3333, 0.5, 0.3393], ["H", 0.5, 0.8333, 0.3393], ["H", 0.5, 0.3333, 0.3393], ["H", 0.6667, 0.6667, 0.3393], ["H", 0.8333, 0.0, 0.3393], ["H", 0.6667, 0.1667, 0.3393], ["H", 0.8333, 0.5, 0.3393], ["H", 0.0, 0.8333, 0.3393], ["H", 0.0, 0.3333, 0.3393], ["Si", 0.9963, 0.5079, 0.9976], ["Si", 0.1682, 0.8368, 0.0017], ["Si", 0.9963, 0.9991, 0.9999], ["Si", 0.1743, 0.3353, 0.0002], ["Si", 0.3326, 0.6591, 0.9988], ["Si", 0.3357, 0.168, 0.0018], ["Si", 0.5045, 0.4974, 0.9995], ["Si", 0.6675, 0.8355, 0.0004], ["Si", 0.4976, 0.998, 0.0013], ["Si", 0.6655, 0.3293, 0.9996], ["Si", 0.8322, 0.6669, 0.0], ["Si", 0.8348, 0.1668, 0.001], ["C", 0.1678, 0.667, 0.0121], ["C", 0.3344, 0.0012, 0.0154], ["C", 0.1655, 0.1647, 0.0131], ["C", 0.3373, 0.5, 0.0143], ["C", 0.4973, 0.8298, 0.0125], ["C", 0.5012, 0.3316, 0.0145], ["C", 0.6676, 0.669, 0.0131], ["C", 0.8333, 0.0006, 0.0149], ["C", 0.6668, 0.1636, 0.0137], ["C", 0.831, 0.4996, 0.0135], ["C", 0.9996, 0.834, 0.0135], ["C", 0.003, 0.3391, 0.0111], ["Si", 0.1666, 0.666, 0.0541], ["Si", 0.3338, 0.0005, 0.0555], ["Si", 0.1663, 0.1661, 0.0546], ["Si", 0.3344, 0.5002, 0.0547], ["Si", 0.4992, 0.8321, 0.0543], ["Si", 0.5003, 0.3331, 0.0548], ["Si", 0.6667, 0.667, 0.0543], ["Si", 0.8332, 0.9997, 0.0551], ["Si", 0.6664, 0.1659, 0.0547], ["Si", 0.8328, 0.4997, 0.0543], ["Si", 0.9996, 0.8336, 0.0546], ["Si", 0.0007, 0.3353, 0.0538], ["C", 0.1667, 0.5, 0.0682], ["C", 0.3333, 0.8333, 0.0682], ["C", 0.1667, 1.0, 0.0682], ["C", 0.3333, 0.3333, 0.0682], ["C", 0.5, 0.6667, 0.0682], ["C", 0.5, 0.1667, 0.0682], ["C", 0.6667, 0.5, 0.0682], ["C", 0.8333, 0.8333, 0.0682], ["C", 0.6667, 1.0, 0.0682], ["C", 0.8333, 0.3333, 0.0682], ["C", 0.0, 0.6667, 0.0682], ["C", 0.0, 0.1667, 0.0682], ["Si", 0.1667, 0.5, 0.1093], ["Si", 0.3333, 0.8333, 0.1093], ["Si", 0.1667, 1.0, 0.1093], ["Si", 0.3333, 0.3333, 0.1093], ["Si", 0.5, 0.6667, 0.1093], ["Si", 0.5, 0.1667, 0.1093], ["Si", 0.6667, 0.5, 0.1093], ["Si", 0.8333, 0.8333, 0.1093], ["Si", 0.6667, 1.0, 0.1093], ["Si", 0.8333, 0.3333, 0.1093], ["Si", 0.0, 0.6667, 0.1093], ["Si", 0.0, 0.1667, 0.1093], ["C", 0.1667, 0.6667, 0.123], ["C", 0.3333, 0.0, 0.123], ["C", 0.1667, 0.1667, 0.123], ["C", 0.3333, 0.5, 0.123], ["C", 0.5, 0.8333, 0.123], ["C", 0.5, 0.3333, 0.123], ["C", 0.6667, 0.6667, 0.123], ["C", 0.8333, 0.0, 0.123], ["C", 0.6667, 0.1667, 0.123], ["C", 0.8333, 0.5, 0.123], ["C", 0.0, 0.8333, 0.123], ["C", 0.0, 0.3333, 0.123], ["Si", 0.1667, 0.6667, 0.1639], ["Si", 0.3333, 0.0, 0.1639], ["Si", 0.1667, 0.1667, 0.1639], ["Si", 0.3333, 0.5, 0.1639], ["Si", 0.5, 0.8333, 0.1639], ["Si", 0.5, 0.3333, 0.1639], ["Si", 0.6667, 0.6667, 0.1639], ["Si", 0.8333, 0.0, 0.1639], ["Si", 0.6667, 0.1667, 0.1639], ["Si", 0.8333, 0.5, 0.1639], ["Si", 0.0, 0.8333, 0.1639], ["Si", 0.0, 0.3333, 0.1639], ["C", 1.0, 0.5, 0.1775], ["C", 0.1667, 0.8333, 0.1775], ["C", 0.0, 0.0, 0.1775], ["C", 0.1667, 0.3333, 0.1775], ["C", 0.3333, 0.6667, 0.1775], ["C", 0.3333, 0.1667, 0.1775], ["C", 0.5, 0.5, 0.1775], ["C", 0.6667, 0.8333, 0.1775], ["C", 0.5, 1.0, 0.1775], ["C", 0.6667, 0.3333, 0.1775], ["C", 0.8333, 0.6667, 0.1775], ["C", 0.8333, 0.1667, 0.1775], ["Si", 1.0, 0.5, 0.2186], ["Si", 0.1667, 0.8333, 0.2186], ["Si", 0.0, 0.0, 0.2186], ["Si", 0.1667, 0.3333, 0.2186], ["Si", 0.3333, 0.6667, 0.2186], ["Si", 0.3333, 0.1667, 0.2186], ["Si", 0.5, 0.5, 0.2186], ["Si", 0.6667, 0.8333, 0.2186], ["Si", 0.5, 1.0, 0.2186], ["Si", 0.6667, 0.3333, 0.2186], ["Si", 0.8333, 0.6667, 0.2186], ["Si", 0.8333, 0.1667, 0.2186], ["C", 0.1667, 0.6667, 0.2323], ["C", 0.3333, 0.0, 0.2323], ["C", 0.1667, 0.1667, 0.2323], ["C", 0.3333, 0.5, 0.2323], ["C", 0.5, 0.8333, 0.2323], ["C", 0.5, 0.3333, 0.2323], ["C", 0.6667, 0.6667, 0.2323], ["C", 0.8333, 0.0, 0.2323], ["C", 0.6667, 0.1667, 0.2323], ["C", 0.8333, 0.5, 0.2323], ["C", 0.0, 0.8333, 0.2323], ["C", 0.0, 0.3333, 0.2323], ["H", 0.1667, 0.6667, 0.2555], ["H", 0.3333, 0.0, 0.2555], ["H", 0.1667, 0.1667, 0.2555], ["H", 0.3333, 0.5, 0.2555], ["H", 0.5, 0.8333, 0.2555], ["H", 0.5, 0.3333, 0.2555], ["H", 0.6667, 0.6667, 0.2555], ["H", 0.8333, 0.0, 0.2555], ["H", 0.6667, 0.1667, 0.2555], ["H", 0.8333, 0.5, 0.2555], ["H", 0.0, 0.8333, 0.2555], ["H", 0.0, 0.3333, 0.2555], ["O", 0.1302, 0.5859, 0.7354], ["O", 0.3435, 0.0092, 0.9189], ["La", 0.0904, 0.4201, 0.7783], ["La", 0.3052, 0.0409, 0.6743], ["O", 0.0579, 0.8133, 0.8267], ["La", 0.5043, 0.8895, 0.9156], ["O", 0.2093, 0.3441, 0.9655], ["Si", 0.9792, 0.4646, 0.6653], ["O", 0.1128, 0.2959, 0.7415], ["O", 0.1322, 0.0948, 0.8821], ["O", 0.6838, 0.9268, 0.7936], ["Si", 0.1482, 0.6929, 0.7084], ["O", 0.4387, 0.498, 0.7572], ["O", 0.3735, 0.47, 0.6724], ["O", 0.7446, 0.6353, 0.6929], ["O", 0.8381, 0.151, 0.9652], ["O", 0.1826, 0.3462, 0.6283], ["O", 0.5505, 0.1985, 0.6731], ["O", 0.4677, 0.9885, 0.9653], ["Si", 0.112, 0.6969, 0.8169], ["O", 0.8212, 0.9061, 0.6915], ["O", 0.5164, 0.4784, 0.8727], ["O", 0.985, 0.5347, 0.9619], ["O", 0.4762, 0.322, 0.7183], ["O", 0.1286, 0.4366, 0.9239], ["La", 0.9534, 0.7988, 0.6635], ["O", 0.6393, 0.1793, 0.9034], ["La", 0.3131, 0.9558, 0.7606], ["La", 0.6891, 0.8917, 0.8455], ["Si", 0.5584, 0.5127, 0.8379], ["O", 0.9703, 0.9986, 0.9642], ["O", 0.0214, 0.4424, 0.8752], ["O", 0.8042, 0.6353, 0.6303], ["La", 0.9984, 0.0451, 0.7366], ["O", 0.8076, 0.3549, 0.6714], ["O", 0.8571, 0.2267, 0.792], ["O", 0.7188, 0.5648, 0.8262], ["Si", 0.3321, 0.4845, 0.6401], ["Si", 0.305, 0.2502, 0.8047], ["O", 0.2345, 0.7639, 0.7922], ["O", 0.2953, 0.7217, 0.6919], ["O", 0.0049, 0.5038, 0.6311], ["Si", 0.1805, 0.5853, 0.8754], ["O", 0.6386, 0.4314, 0.7659], ["La", 0.0659, 0.2249, 0.8587], ["La", 0.5474, 0.3565, 0.9287], ["O", 0.1174, 0.0771, 0.6909], ["O", 0.5325, 0.6436, 0.8274], ["La", 0.5327, 0.8425, 0.6692], ["Si", 0.0642, 0.958, 0.8122], ["La", 0.8846, 0.3197, 0.9196], ["Si", 0.8297, 0.0021, 0.9504], ["Si", 0.4795, 0.3703, 0.7513], ["O", 0.3374, 0.6363, 0.6305], ["Si", 0.727, 0.0774, 0.7763], ["Si", 0.6773, 0.1901, 0.6505], ["La", 0.6576, 0.197, 0.7194], ["O", 0.0644, 0.9503, 0.7773], ["Si", 0.7215, 0.7562, 0.7099], ["O", 0.5321, 0.0278, 0.6318], ["La", 0.593, 0.4345, 0.665], ["O", 0.3301, 0.6333, 0.9627], ["O", 0.6811, 0.8634, 0.9645], ["O", 0.7837, 0.0783, 0.7433], ["O", 0.3426, 0.183, 0.6321], ["O", 0.8069, 0.15, 0.8625], ["O", 0.3416, 0.1521, 0.9655], ["O", 0.0729, 0.3971, 0.6783], ["O", 0.191, 0.306, 0.8084], ["O", 0.8392, 0.6719, 0.9647], ["O", 0.0175, 0.7474, 0.9189], ["La", 0.2913, 0.5025, 0.7152], ["O", 0.6634, 0.3125, 0.965], ["O", 0.795, 0.7883, 0.7419], ["O", 0.4378, 0.0135, 0.7188], ["O", 0.3543, 0.2279, 0.7715], ["O", 0.8175, 0.1869, 0.629], ["O", 0.9459, 0.984, 0.8288], ["O", 0.7059, 0.0878, 0.6762], ["O", 0.2684, 0.7133, 0.899], ["O", 0.9829, 0.54, 0.8064], ["O", 0.5536, 0.7325, 0.8877], ["O", 0.2879, 0.5141, 0.8681], ["O", 0.9925, 0.9994, 0.6308], ["O", 0.1424, 0.8382, 0.716], ["La", 0.9651, 0.1444, 0.6651], ["Si", 0.6505, 0.1436, 0.8692], ["O", 0.6634, 0.8274, 0.6314], ["O", 0.0159, 0.6115, 0.6837], ["O", 0.5365, 0.9686, 0.8661], ["O", 0.2332, 0.0899, 0.8199], ["O", 0.6628, 0.3126, 0.6274], ["Si", 0.3261, 0.0009, 0.953], ["La", 0.7266, 0.3566, 0.8074], ["La", 0.6552, 0.6758, 0.7804], ["O", 0.4558, 0.3599, 0.8207], ["O", 0.5153, 0.4851, 0.9653], ["O", 0.3915, 0.4953, 0.9194], ["O", 0.4789, 0.4951, 0.6256], ["O", 0.5911, 0.1106, 0.7738], ["La", 0.1536, 0.8969, 0.8837], ["O", 0.8025, 0.0173, 0.9172], ["O", 0.1842, 0.8625, 0.9664], ["O", 0.1812, 0.686, 0.8478], ["Si", 0.2662, 0.4808, 0.9431], ["Si", 0.9167, 0.6209, 0.9406], ["Si", 0.4365, 0.5637, 0.8866], ["O", 0.6177, 0.2412, 0.8481], ["O", 0.1669, 0.8483, 0.6336], ["O", 0.7972, 0.4898, 0.9205], ["O", 0.5543, 0.7153, 0.7103]]}, "definitions": "The barrier for holes is the channel's valence edge less the insulator's, and that for electrons is the insulator's conduction edge less the channel's. By our own rule, the glass's valence edge passes over one filled level for every 20 anions, which in oxides usually puts it 0.2 to 0.7 eV under the highest, and with nitrogen can put it further. Its conduction edge passes over up to as many empty levels that are spread over fewer than ten atoms.", "run_times": ["r²SCAN and HSE06 on the channel's crystal (8 atoms): 8 s on 16 vCPUs (Intel Xeon).", "melt, quench and vibrations of the glass with PET-MAD, 6 runs (99 atoms): 2,179 to 2,580 s each on 4 vCPUs (AMD EPYC).", "r²SCAN relaxation of the glass in the DFT code, 6 runs (99 atoms): 121 to 336 s each on 16 vCPUs (AMD EPYC, Intel Xeon).", "levels of the glass in the DFT code, once with HSE06 and twice with dielectric-dependent PBE0, 6 runs (99 atoms): 197 to 767 s each on 16 vCPUs (AMD EPYC, Intel Xeon).", "melt and quench of the insulator on the channel with PET-MAD, 10 runs (279 atoms): 674 to 1,968 s each on 16 vCPUs (AMD EPYC, Intel Xeon).", "r²SCAN relaxation of the stack in the DFT code, 10 runs (375 atoms): 196 to 589 s each on 16 vCPUs (AMD EPYC, Intel Xeon)."]}